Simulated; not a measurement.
{"material": "amorphous Si₆₃Y₂₅Al₁₂ oxide", "nominal_atomic_percent": {"Al": 4.26, "O": 64.48, "Si": 22.38, "Y": 8.88}, "how_its_cells_were_made": "The learned potential PET-MAD-S 1.6 cooled 6 melts of about 100 atoms (starting temperature 3900 to 4200 K) at 85 to 92 K/ps, with its pressure corrected to DFT's, to 45% of their starting temperature, and then to 300 K in a few ps. VASP, in r²SCAN+rVV10 without spin, then relaxed each glass's atoms and volume at 0 K. Springs kept the hot anions from pairing. So fast a quench leaves more disorder than a real glass has, and the composition may really crystallise or unmix.", "cell": "Number 3 of 6. One cell's values scatter about the glass's.", "atoms_in_the_cell": {"Al": 5, "O": 65, "Si": 22, "Y": 9}, "structure": {"method": "A learned potential's quench, last relaxed in r²SCAN+rVV10 by our DFT code.", "cubic_cell_side_angstrom": 11.149, "positions_angstrom": {"Al": [[0.01, 6.73, 3.46], [3.35, 10.33, 2.06], [6.29, 8.13, 0.73], [2.02, 4.91, 6.52], [11.06, 2.28, 1.68]], "O": [[0.63, 8.06, 2.35], [7.21, 0.41, 0.68], [2.17, 0.01, 2.98], [0.01, 10.3, 1.14], [7.73, 5.02, 0.43], [11.07, 9.54, 6.66], [3.61, 1.16, 7.0], [10.0, 6.08, 10.96], [1.7, 6.31, 3.89], [7.1, 3.22, 6.59], [9.38, 4.75, 7.55], [1.94, 8.74, 5.07], [10.09, 9.82, 9.01], [5.23, 3.3, 4.68], [3.71, 8.76, 2.63], [8.07, 6.25, 9.18], [6.02, 1.02, 8.1], [1.27, 1.08, 5.27], [5.5, 7.1, 2.19], [8.14, 7.27, 3.82], [2.69, 3.99, 7.87], [0.98, 11.1, 9.87], [7.55, 1.08, 4.3], [6.51, 2.92, 1.91], [10.26, 5.68, 2.46], [9.55, 0.73, 10.42], [8.04, 7.82, 0.14], [4.04, 5.12, 0.36], [10.2, 7.34, 8.0], [9.67, 2.71, 5.82], [10.29, 3.61, 0.82], [2.6, 10.33, 0.46], [3.35, 2.14, 3.59], [0.47, 4.18, 6.47], [6.83, 5.27, 4.85], [8.17, 9.86, 4.64], [8.42, 0.29, 6.6], [9.57, 1.44, 2.18], [11.1, 10.15, 4.0], [4.19, 5.86, 8.93], [10.78, 1.3, 8.11], [1.15, 1.53, 0.74], [2.32, 6.57, 6.46], [7.31, 2.47, 9.73], [5.81, 6.81, 10.8], [8.09, 6.82, 6.55], [5.0, 4.75, 6.81], [1.31, 8.59, 8.7], [10.68, 7.7, 4.83], [5.5, 9.58, 11.06], [6.08, 8.75, 4.15], [9.51, 5.27, 4.99], [7.06, 9.23, 1.97], [9.34, 9.18, 2.47], [4.88, 3.27, 9.11], [3.27, 7.49, 10.86], [5.07, 1.07, 10.53], [3.92, 4.72, 2.92], [4.83, 0.13, 1.83], [0.65, 2.3, 3.26], [2.68, 3.93, 5.26], [5.78, 11.03, 5.84], [4.07, 7.14, 4.54], [4.4, 10.02, 8.04], [1.17, 5.31, 0.89]], "Si": [[6.12, 4.14, 5.81], [4.23, 4.43, 8.2], [10.73, 5.21, 0.98], [7.67, 8.82, 3.46], [5.68, 11.12, 0.42], [7.38, 11.06, 5.45], [10.93, 9.39, 2.52], [4.89, 7.99, 3.44], [1.88, 1.37, 3.79], [11.0, 8.75, 8.11], [0.34, 9.03, 5.2], [2.51, 7.21, 5.02], [8.39, 6.28, 10.78], [10.05, 4.23, 6.13], [4.32, 6.32, 10.46], [8.15, 6.22, 5.04], [10.6, 0.23, 9.29], [4.86, 0.17, 7.24], [8.95, 6.33, 7.84], [1.21, 0.01, 0.34], [3.7, 3.68, 4.1], [5.8, 1.99, 9.39]], "Y": [[5.83, 4.96, 1.57], [5.75, 1.56, 3.28], [3.09, 9.27, 9.56], [8.46, 2.07, 7.73], [9.88, 1.1, 4.35], [8.76, 10.0, 0.49], [1.65, 1.99, 7.12], [8.24, 2.54, 0.6], [2.69, 6.38, 1.74]]}}, "density": {"method": "The volume that VASP's r²SCAN+rVV10 gave after the learned potential's quench.", "known_error": "It was 4% from the measured density (root mean square) in 45 oxide glasses and dense films.", "g_per_cm3": 3.11}, "thermal_conductivity": {"method": "Calculated by the harmonic theory of Allen and Feldman, in r²SCAN+rVV10 without spin, by our plane-wave PAW DFT code. That relaxed the cell's atoms again at its volume, to 0.003 eV/Å, and found its force constants by perturbation theory, at 500 eV and Γ. They were interpolated to 4×4×4 wavevectors, with the long-ranged forces of the Born charges. A mode's diffusivity sums its couplings to the others by the heat flux, and we gave that sum's delta function a Gaussian's standard deviation of 1.4 meV, which is four spacings of the lower half of the modes. The modes have Bose–Einstein statistics, and the structure is frozen at every temperature. Anharmonicity, the long free paths of sound waves, any electrons' heat and a film's interfaces are left out.", "known_error": "It usually reads low, and it failed its check on films. For about 55 bulk oxide glasses at room temperature, it gave a median 0.8 of the measured value, and 0.65 to 1.1 for eight in ten. About a quarter of those were measured as diffusivities, which we multiplied by our own heat capacities. For 19 oxide and nitride films the median was 0.8 too, but that range was 0.5 to 1.6, and it predicted the changes between one laboratory's films no better than assuming none. In–Zn and In–Ga–Zn oxides read 0.45 to 0.75, and no oxide of Hf or Zr could be checked. Other temperatures are nearly unchecked, and the cold values can be much lower still, as Si₃N₄'s was at 100 K.", "at_300_k_w_per_m_k": 0.775, "along_x_y_and_z_at_300_k_w_per_m_k": [0.864, 0.725, 0.737], "by_temperature_w_per_m_k": {"100 K": 0.402, "150 K": 0.545, "200 K": 0.646, "250 K": 0.72, "300 K": 0.775, "400 K": 0.852, "500 K": 0.899, "600 K": 0.93}}, "dielectric_response": {"method": "Perturbation theory in r²SCAN+rVV10 by our DFT code, on a shifted 2×2×2 mesh, with the ions' part from the harmonic modes at Γ. One soft mode can dominate that part in a cell.", "known_error": "These weren't themselves checked against measurements. In 356 oxide cells both constants were a median 2% above those of a method in VASP, whose static constant erred by about 25% against measured oxides. That one was 1.6 to 1.8 times too high for five of nine films with much La or Zr, and only 0.4 to 0.6 of the four highest measured constants, those of Nb₂O₅, SrTa₂O₆, LaLuO₃ and a bismuth borate.", "electronic_dielectric_constant": 2.63, "static_dielectric_constant": 7.39, "mean_born_charges_e": {"Al": 2.64, "O": -1.79, "Si": 3.23, "Y": 3.58}}, "run_times": ["r²SCAN+rVV10 relaxation, perturbation theory with a field and Allen–Feldman sums in our DFT code (101 atoms): 449 s on 16 vCPUs (AMD EPYC)."]}